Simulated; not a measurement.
{"formula": "SrTe3", "space_group": "P-42_1m", "property": "refractive index and optical absorption", "method": {"name": "r²SCAN+rVV10 by independent particles, moved to HSE06's gap, without excitons, local fields, phonons or spin–orbit coupling", "program": "dft", "known_error": "In our tests on 54 crystals with direct gaps over 1.2 eV, it missed the refractive index measured below the gap by 3% on average, while Abbe numbers were about a quarter too high, and absorption near the edge was often only half the measured."}, "notes": ["Local fields, which are strong in a molecule or a molecular ion, would lower the index most along its bonds, and can halve the birefringence. If p, d or f levels of Te form a band edge, spin–orbit coupling mixes them, which can brighten a weak or forbidden transition, though not one that parity forbids.", "The onsets share the error of HSE06's gap. In our tests on 150 semiconductors to which it gave 1 to 4 eV, HSE06 missed the measured gap by 0.3 eV on average, and was up to about 1 eV too narrow in ionic ones.", "Coordinates of k are in the reciprocal axes of the conventional cell.", "The remaining notes are on the crystal's structure and ground state.", "Without spin–orbit coupling, a narrow gap in r²SCAN+rVV10 of a compound of Sb, Te, Hg or Tl can be too wide as well as too narrow."], "caution": "Some of these results are doubtful; see the notes after them.", "structure": {"cell": {"a": 7.855, "c": 4.247}, "sites": [["Sr", "2a", 0, 0, 0], ["Te", "2c", 0, 0.5, 0.1134], ["Te", "4e", 0.2051, 0.7051, 0.5033]], "relaxed_in": "r²SCAN+rVV10", "starting_structure": "a calculated one from the Alexandria database"}, "values": {"refractive_index_at_long_wavelengths": 3.62, "electronic_permittivity": 13.1, "refractive_index_at_589_nm": 5.3, "refractive_index_at_589_nm_by_polarisation": {"across c": 4.86, "along c": 6.07}, "birefringence_at_long_wavelengths": 0.138, "birefringence_at_589_nm": 1.209, "abbe_number": null, "onset_of_direct_absorption_at_1_per_μm_eV": 1.53, "onset_above_band_gap_eV": 0.31, "onset_of_direct_absorption_at_10_per_μm_eV": 1.96, "direct_absorption_at_589_nm_per_μm": 20, "efficiency_of_an_ideal_solar_cell_0.5_μm_thick_by_direct_absorption_percent": 23.5}, "ground_state": {"method": "r²SCAN+rVV10", "program": "dft", "energy_above_hull_meV_per_atom": 72, "magnetic_order": "none"}, "notes_on_the_results": {"notes": ["Every transition is moved up by 0.36 eV, which makes the least direct gap 1.51 eV, as in HSE06. The band gap in HSE06 is 1.22 eV, and without phonons nothing is absorbed between the two.", "The transition across r²SCAN+rVV10's least direct gap, at a point near k = (0, 0, 0.09), is weak: its Kane energy 2|p|²/m is 0.90 eV, as a mean over polarisations (0.76 across c and 1.2 along c). That is summed over the 3 transitions within about 0.03 eV of the lowest. The first transition at that point whose mean Kane energy is 1 eV or more lies 0.61 eV higher.", "Up to 9 eV, the mean ε₂, smoothed by 0.1 eV, has peaks of 23 at 2.9 eV and 8.2 at 5.1 eV.", "Light of 589 nm lies above the direct gap, so the index there is the real part of a complex one, which we haven't tested and which can change fast with the wavelength. The mean index doesn't rise from 656 nm to 486, where it is 4.77 and 4.64, so it has no Abbe number.", "Sunlight (AM1.5G) offers 39.0 mA/cm² above the band gap of 1.22 eV, of which a film 500 nm thick on a mirror, with no reflection at its front, absorbs 27.9 by direct transitions. With only the radiative loss of a perfect absorber with that gap, a film's efficiency would be 23.5%.", "Spin–orbit coupling, which is left out, narrows the least direct gap by 0.17 eV, and may move the onsets by as much."]}, "run_times": {"this_property": ["HSE06 single point with band energies (8 atoms, 64 k-points, bands at 4 k-points): 31 s on 16 vCPUs (AMD EPYC).", "r²SCAN+rVV10 single point with independent-particle optics (8 atoms, 160 k-points, 80-point k-mesh for the optics, 114 bands, k·p interpolation between the k-points): 34 s on 4 vCPUs (AMD EPYC).", "r²SCAN+rVV10 single point with independent-particle optics (8 atoms, 160 k-points, 1 k-point for the optics, 24 empty bands): 19 s on 4 vCPUs (AMD EPYC).", "Together these used 12 vCPU-minutes."]}}